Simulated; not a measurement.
{"formula": "YCu2S3", "space_group": "C2/m", "property": "Bader charges", "method": {"name": "r²SCAN, with Bader's analysis of the density", "program": "our DFT code", "known_error": "In our tests on over 100 crystals, our DFT code's and VASP's mean charges of an element differed by 0.01 e in the median, and by about 0.3 e at most, in perchlorates, where our DFT code's match a calculation with all the electrons."}, "notes": ["Sites are numbered by element in the order of the structure's list, and are given only where an element's atoms differ by 0.05 e or more.", "A Bader charge is not an oxidation state: in a salt it's usually smaller, and in an alloy it also counts how the atoms share the space.", "Our own script averages the atoms' charges, and gives any maximum of the density on a bond between two like atoms of a non-metal or metalloid to those atoms.", "Electrons between the atoms, as in an electride, count as an atom's unless the density has a maximum there."], "structure": {"cell": {"a": 21.013, "b": 3.973, "c": 5.657, "beta": 104.77}, "sites": [["Y", "4i", 0.1432, 0, 0.3891], ["Cu", "4i", 0.213, 0, 0.9049], ["Cu", "4i", 0.4467, 0, 0.2814], ["S", "4i", 0.1033, 0, 0.8636], ["S", "4i", 0.2702, 0, 0.3051], ["S", "4i", 0.4434, 0, 0.6883]], "relaxed_in": "r²SCAN", "starting_structure": "a calculated one from the Alexandria database"}, "values": {"mean_charges_e": {"Y": 1.99, "Cu": 0.55, "S": -1.03}, "charges_of_unlike_sites_e": {"Cu1": 0.46, "Cu2": 0.65, "S1": -0.97, "S2": -1.1, "S3": -1.04}, "mean_basin_volumes_Å3": {"Y": 14.7, "Cu": 12.6, "S": 24.7}}, "ground_state": {"method": "r²SCAN", "program": "our DFT code", "energy_above_hull_meV_per_atom": 100, "magnetic_order": "none"}, "run_times": {"this_property": ["Our DFT code, r²SCAN single point with Bader charges (12 atoms, 405 k-points): 27 s on 16 vCPUs (Intel Xeon)."]}}